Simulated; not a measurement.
{"formula": "AlF3", "space_group": "R-3c", "property": "a dopant's or impurity's charge states, levels and formation energy", "of": {"defect": "Ba on Al's site"}, "series": ["Guests on Al's site in AlF3 (R-3c)", "Ba on Al's site in different crystals"], "results": {"r²SCAN": {"method": {"name": "r²SCAN supercell at one k-point, searched from several starting structures in PBEsol, corrected for its size, and set against HSE06's band edges", "program": "VASP 6.6.1 for the supercells and the alignment of the band edges, and our DFT code for the host's permittivities, gap in HSE06 and competing phases, with our own scripts for the search, the relaxations and the size correction", "known_error": "As it's run here, 23 levels of single acceptors were 0.20 eV from measured ones on average, or 48% of their mean depth, and mostly too deep. It gave no value for 1 more, which may be the harder ones. The tests of the method as it's run here weren't blind: the calculation, and our rules for which values count, were refined after results on those cases had been seen, though nothing was fitted to them. With earlier builds and no larger supercell, a blind test missed our pass mark on 15 acceptors, whose depths were 0.20 eV from measured ones on average (75% of the mean depth), and mostly too large. Formation energies were checked only for 8 interstitial 3d metals in Si, and were 0.43 eV (16%) from measured ones on average, and mostly too low.", "formation_energies": "They are VASP's, and aren't shifted to our DFT code's, since no repeat in that code gave one. Only one of the host's elements is set by our DFT code's formation energy of the host. VASP's PAW files here are lighter, and on 247 binary compounds such files' formation energies differed from our DFT code's by 2% on average, but by up to 0.6 eV an ion in oxides."}, "values": {"stable_charges": null, "transition_levels": null, "formation_energy_with_fermi_level_at_valence_band_top_eV": null, "formation_energy_with_fermi_level_in_mid_gap_eV": null}}, "HSE06": {"method": {"name": "HSE06 supercell at one k-point, with the atoms relaxed from where r²SCAN left them after a search in PBEsol, and also from where the other hybrid did, and corrected for its size", "program": "Our DFT code, after the semilocal runs in VASP 6.6.1, with our own scripts for the search, the relaxations and the size correction", "known_error": "As it's run here, 22 levels of single acceptors were 0.12 eV from measured ones on average, or 29% of their mean depth. It gave no value for 2 more, which may be the harder ones. The tests of the method as it's run here weren't blind: the calculation, and our rules for which values count, were refined after results on those cases had been seen, though nothing was fitted to them."}, "values": {"stable_charges": null, "transition_levels": null}}, "DD-RSH-CAM": {"method": {"name": "DD-RSH-CAM supercell at one k-point, with the atoms relaxed from where r²SCAN left them after a search in PBEsol, and also from where the other hybrid did, and corrected for its size", "program": "Our DFT code, after the semilocal runs in VASP 6.6.1, with our own scripts for the search, the relaxations and the size correction", "known_error": "As it's run here, 20 levels of single acceptors were 0.53 eV from measured ones on average, or 122% of their mean depth, and mostly too deep. We count that as a miss. It gave no value for 4 more, which may be the harder ones. The tests of the method as it's run here weren't blind: the calculation, and our rules for which values count, were refined after results on those cases had been seen, though nothing was fitted to them."}, "values": {"stable_charges": null, "transition_levels": null}}}, "explaining_quantities": {"about": "These are for the first supercell, and the charges that came out stable, except those whose energy is only an estimate. Each functional relaxes from the last one's structure, and stops once it's predicted to gain under 8 meV more (16 in r²SCAN, after its first step), so distances may be a few hundredths of an Å off its own minimum, or still the last one's. One k-point can split bonds that should be equal, by as much as 6% for a soft centre in a narrow gap, and so a splitting of that size doesn't show a real distortion. A guest's move off its site may be false too. Orbitals are Kohn–Sham ones at the supercell's one k-point, which misses the band edges, and count from that functional's own valence-band top with no correction for the cell's charge, so they aren't transition levels. The nearest atoms needn't all be bonded.", "host_band_edges_on_r²SCAN's_structure_with_the_mean_potentials_aligned": {"r²SCAN": {"valence_band_top_eV": 0.0, "conduction_band_bottom_eV": 9.08}, "HSE06": {"valence_band_top_eV": -1.18, "conduction_band_bottom_eV": 9.34}}, "r²SCAN": {"moments_and_shares": "within VASP's atomic spheres", "nearest_atoms_of_the_replaced_atom_Å": {"F": [1.8, 1.8, 1.8, 1.8, 1.8, 1.8]}, "by_charge": {"0": {"is_settled": false, "nearest_atoms_Å": {"F": [2.36, 2.38, 2.4, 2.41, 2.57, 2.67]}, "guest_off_its_site_Å": 0.77, "largest_move_of_a_host_atom_Å": 2.27, "percent_of_the_trapped_carrier_on_the_guest": 0}, "-1": {"is_settled": false, "nearest_atoms_Å": {"F": [2.36, 2.36, 2.36, 2.43, 2.43, 2.44]}, "guest_off_its_site_Å": 0.49, "largest_move_of_a_host_atom_Å": 0.91, "the_cell's_moment_μB": 0, "highest_filled_orbital": {"eV": 1.24, "percent_on_the_guest": 11}, "lowest_empty_orbital": {"eV": 9.94, "percent_on_the_guest": 1}}}}, "HSE06": {"moments_and_shares": "Hirshfeld's and Voronoi's, in our DFT code", "nearest_atoms_of_the_replaced_atom_Å": {"F": [1.8, 1.8, 1.8, 1.8, 1.8, 1.8]}, "by_charge": {"+3": {"is_settled": false, "nearest_atoms_Å": {"F": [2.43, 2.45, 2.62, 2.65, 2.69, 2.77, 2.86, 2.93, 2.96, 2.99, 3.03], "Al": [3.04]}, "guest_off_its_site_Å": 1.41, "largest_move_of_a_host_atom_Å": 2.46, "the_cell's_moment_μB": 0, "highest_filled_orbital": {"eV": 0.59, "percent_on_the_guest": 0}, "lowest_empty_orbital": {"eV": 3.5, "percent_on_the_guest": 0}}, "+1": {"is_settled": false, "nearest_atoms_Å": {"F": [2.35, 2.36, 2.39, 2.42, 2.42, 2.46]}, "guest_off_its_site_Å": 0.49, "largest_move_of_a_host_atom_Å": 1.09, "the_cell's_moment_μB": 0, "highest_filled_orbital": {"eV": 0.99, "percent_on_the_guest": 9}, "lowest_empty_orbital": {"eV": 3.27, "percent_on_the_guest": 4}}, "0": {"is_settled": false, "nearest_atoms_Å": {"F": [2.35, 2.37, 2.4, 2.41, 2.57, 2.64]}, "guest_off_its_site_Å": 0.75, "largest_move_of_a_host_atom_Å": 2.27, "the_cell's_moment_μB": 1, "moment_on_the_guest_μB": 0.0, "highest_filled_orbital": {"eV": 1.19, "percent_on_the_guest": 0}, "lowest_empty_orbital": {"eV": 4.59, "percent_on_the_guest": 0}}, "-1": {"is_settled": false, "nearest_atoms_Å": {"F": [2.34, 2.34, 2.35, 2.42, 2.42, 2.42]}, "guest_off_its_site_Å": 0.48, "largest_move_of_a_host_atom_Å": 0.89, "the_cell's_moment_μB": 0, "highest_filled_orbital": {"eV": 1.32, "percent_on_the_guest": 13}, "lowest_empty_orbital": {"eV": 11.4, "percent_on_the_guest": 1}}}}, "DD-RSH-CAM": {"moments_and_shares": "Hirshfeld's and Voronoi's, in our DFT code", "nearest_atoms_of_the_replaced_atom_Å": {"F": [1.77, 1.77, 1.77, 1.77, 1.77, 1.77]}, "by_charge": {"+3": {"is_settled": false, "nearest_atoms_Å": {"F": [2.57, 2.67, 2.7, 2.71, 2.72, 2.74]}, "guest_off_its_site_Å": 1.17, "largest_move_of_a_host_atom_Å": 2.38, "the_cell's_moment_μB": 0, "highest_filled_orbital": {"eV": 0.9, "percent_on_the_guest": 0}, "lowest_empty_orbital": {"eV": 10.43, "percent_on_the_guest": 0}}, "+1": {"is_settled": false, "nearest_atoms_Å": {"F": [2.35, 2.36, 2.41, 2.43, 2.46, 2.48]}, "guest_off_its_site_Å": 0.48, "largest_move_of_a_host_atom_Å": 1.13, "the_cell's_moment_μB": 0, "highest_filled_orbital": {"eV": 1.19, "percent_on_the_guest": 14}, "lowest_empty_orbital": {"eV": 9.72, "percent_on_the_guest": 2}}, "0": {"is_settled": false, "nearest_atoms_Å": {"F": [2.32, 2.38, 2.38, 2.55, 2.64]}, "guest_off_its_site_Å": 0.74, "largest_move_of_a_host_atom_Å": 2.36, "the_cell's_moment_μB": 1, "moment_on_the_guest_μB": 0.0, "highest_filled_orbital": {"percent_on_the_guest": 2}, "lowest_empty_orbital": {"eV": 10.94, "percent_on_the_guest": 1}}, "-1": {"is_settled": false, "nearest_atoms_Å": {"F": [2.34, 2.34, 2.34, 2.4, 2.4, 2.41]}, "guest_off_its_site_Å": 0.43, "largest_move_of_a_host_atom_Å": 0.95, "the_cell's_moment_μB": 0, "highest_filled_orbital": {"eV": 1.54, "percent_on_the_guest": 18}, "lowest_empty_orbital": {"eV": 16.42, "percent_on_the_guest": 1}}}}}, "structure": {"host": {"relaxed_in": "r²SCAN", "relaxed_by": "our DFT code", "cell": {"a": 4.884, "c": 12.484}, "sites": [["Al", "6b", 0, 0, 0], ["F", "18e", 0.4135, 0, 0.25]], "starting_structure": "a measured one from the Crystallography Open Database"}, "defect_in_r²SCAN": {"supercell_vectors_Å": [[-4.884, -8.459, 0.0], [-9.768, 0.0, 0.0], [-4.884, -2.82, -8.323]], "the_16_nearest_atoms_from_the_guest_by_charge_Å": {"0, not settled": [["F", -1.69, 1.54, -0.6], ["F", 0.12, 1.51, 1.84], ["F", -1.44, -1.8, -0.67], ["F", 0.45, -1.52, 1.81], ["F", -2.03, -0.26, 1.56], ["F", 2.02, -1.67, -0.5], ["F", 0.44, 1.68, -2.47], ["F", 1.42, 2.63, -0.46], ["F", 0.43, -1.8, -2.5], ["Al", 2.08, 1.61, -1.76], ["F", 2.86, -0.44, 1.5], ["F", 0.68, -3.23, -0.4], ["F", 2.2, 0.02, -2.52], ["F", 3.19, 0.96, -0.53], ["Al", -0.68, -3.02, -1.61], ["F", -2.56, -0.06, -2.49]], "-1, not settled": [["F", 2.24, 0.03, -0.75], ["F", -1.11, 1.94, -0.76], ["F", -1.12, -1.92, -0.78], ["F", -1.71, -0.14, 1.73], ["F", 1.0, -1.39, 1.73], ["F", 0.72, 1.58, 1.71], ["F", 0.97, -1.69, -2.53], ["F", -1.96, 0.02, -2.53], ["F", 1.0, 1.72, -2.52], ["F", 1.28, -3.05, -0.49], ["F", -3.29, 0.45, -0.48], ["F", 2.03, 2.66, -0.48], ["Al", -0.11, -2.99, -1.67], ["Al", -2.53, 1.61, -1.66], ["Al", 2.66, 1.42, -1.66], ["F", -2.0, -2.81, 1.48]]}}}, "notes": {"on all the methods": ["Charges from +3 to −1 were calculated, in a supercell of 64 atoms whose images lie 9.8 Å apart. There, at one mean-value k-point, away from Γ, VASP relaxed 26 defect structures with PBEsol, and then, with r²SCAN, the best at each charge that the defect held. A relaxation stops, often at its first step in the second functional, once it is predicted to gain under 4 meV more in the first or 8 meV in the second (16 after its first step), and that gain is counted. One that runs out of steps may have up to 50 meV left. The size correction (after Kumagai and Oba) uses a static permittivity of 4.7 to 5.0 by axis.", "Only the nearest neighbours are listed, so longer bonds may be left out.", "Every value leaves out spin–orbit coupling, which in r²SCAN hardly changes the host's gap.", "The host was relaxed with its symmetry kept. On a coarser k-mesh that both codes took, VASP's gap with the supercell's PAW files differs from our DFT code's in HSE06 by −0.041 eV (−0.4%), and in DD-RSH-CAM by −0.172 eV (−1.1%). The conduction-band bottom is set by our DFT code's gap, so depths below it from VASP's cells would change by as much against VASP's own.", "DD-RSH-CAM's share of exact exchange comes from the electronic permittivity in r²SCAN, and wasn't made self-consistent. Fitted to the screening in the random-phase approximation on r²SCAN's bands, its inverse range is 1.55 Å⁻¹.", "The search can miss a lower structure. In the quickest 59 settled defects of a random sample, twelve further random starting structures at each charge that they held lowered the least energy at some Fermi level by over 0.1 eV in 8, in r²SCAN's first supercell, and by up to 1.3 eV (26% of that gap). This record's search had no such random structures.", "To scale any error here, 0.1 eV is 0.95% of this crystal's gap in HSE06. The tests and other runs of ours that the methods' notes cite mostly used earlier builds of the programs."], "on r²SCAN": ["The band edges are HSE06's, by our DFT code, 10.5 eV apart, with the top placed by VASP. Aligned by the mean electrostatic potential, HSE06's valence-band top lies 1.18 eV below r²SCAN's, and its conduction-band bottom 0.26 eV above r²SCAN's, whose gap is 9.08 eV with the supercell's settings. Unless it is said below, a deep level stays put while those edges move, so its depth changes by that edge's shift.", "The defect's levels aren't settled, since at a charge of +1 a run didn't finish or didn't settle.", "The study goes on without counting those runs of the defect, so none of the numbers below is settled. That comes from the closed shell's own orbital, counted from the band edge, which avoids the self-interaction that spreads such a carrier. This level moves with that edge, so HSE06's shift is no part of its depth. A missing state could only deepen the acceptor level.", "At a charge of −1, it has 6 F at 2.36 to 2.44 Å, where Al had 6 F at 1.80 Å, and lies 0.5 Å off the site, and 3 F atoms have moved 0.9 Å away from the defect's site. At a charge of 0 the defect has the trapped hole. 85% of its orbital is on one F, with 9% on another F nearby. The first F's bond to Al, of 1.72 Å, lengthens by 1.80 Å, and its bond to Ba, of 2.36 Å, lengthens by 0.31 Å. The angle between those two bonds closes from 114° to 60°.", "Formation energy, not settled: 3.76 eV with the Fermi level in mid-gap (4.83 eV at the valence-band top and −1.49 eV at the conduction-band bottom), under the conditions of growth that favour the defect most, with chemical potentials, counted from the elements at 0 K, of −10.81 eV for Ba and −12.23 eV for Al, in equilibrium with F₂ gas at 1000 K and 1 bar and solid BaAlF₅ from the Materials Project. Where the energy is below zero, the defect would form until it had moved the Fermi level.", "At a charge of 0 the defect can capture an electron from the conduction-band bottom, which frees 6.32 eV. Its luminescence isn't settled, since its levels aren't, so these numbers are only for information. The atoms then rearrange, by 10.6 amu^½ Å in mass-weighted distance, and give 3.79 eV to phonons, so the emission peaks at 2.53 eV. Of that relaxation, 0.72 eV is the correction for the cell's size, mostly for the ions' polarisation beyond it. The motion and its forces are only those within the cell. An atom moves by 1.5 Å or more, even to the nearest copy of the final structure. By the forces that set off that motion, the phonons' mean energy is 38 meV, and so the Huang–Rhys factor is 101. That makes the band 0.89 eV wide at half its height in the cold, and 1.13 eV at 300 K. The two states' parabolas cross 0.42 eV up, which is the classical barrier to capture without light. Any error in HSE06's gap passes into these energies.", "At a charge of +3 and +1 at least one starting structure didn't settle, or moved atoms too far out for this cell, and is left out.", "These further numbers aren't settled. A state at a charge of +1 isn't counted, since this method can't put a further, loosely held hole on the same footing as the trapped first one. If it is counted, then by r²SCAN's own states, at +3, +2, +1, 0 and −1, without the trapped one, (+1/0) lies 1.26 eV above the valence-band top.", "The chemical potentials rest on energies at 0 K in r²SCAN, by our DFT code, of the elements, the host and any competing phases, each relaxed within its symmetry and searched for lower magnetic states in small cells. Those phases were picked from lists of known and predicted crystals by earlier calculations and learned potentials' estimates, so one may have been missed. Unmeasured cells that seem to be only the host with a little of the guest weren't counted."], "on HSE06": ["The defect's levels aren't settled, since at a charge of +1 a run didn't finish or didn't settle. The study goes on without counting those runs of the defect, so none of the numbers below is settled.", "Our DFT code then relaxed the perfect cell and eight of the defect's structures in HSE06, on the same lattice. The perfect cell's atoms moved by up to 0.01 Å, which gained 0.02 eV, and the defect's structures were given the same moves beforehand. The valence-band top and the gap of 10.54 eV are HSE06's by our DFT code for the crystal's own cell, whose atoms were relaxed likewise, but on a k-mesh and with its symmetry kept. That widened the gap by 0.03 eV.", "At each structure's end our DFT code searched for a lower electronic state, with the net spin free. The atoms were held in that search, so it can miss a state that is lower only once they have moved. At a charge of +1 the state that counts is that search's, with opposed moments and no net spin, and lies 0.94 eV below the state with no net spin from which the search began, which is part of its gain on relaxing.", "At a charge of +3 the defect was also relaxed from the structure and spin that it has in DD-RSH-CAM, which gave the state that counts, whose gain on relaxing is from there. At a charge of +2 the defect was also relaxed from the structure and spin that it has in DD-RSH-CAM, which gave the state that counts, whose gain on relaxing is from there.", "As the Fermi level rises through the gap, the defect's charge goes from +3 to +1, then 0, then −1. (+3/+1) lies 0.15 eV above the valence-band top and 10.40 eV below the conduction-band bottom.", "That study's energy at a charge of 0 isn't plain r²SCAN's, whose self-interaction tends to spread a carrier. The trapped hole's energy is taken from its orbital, as calculated in the same structure without that carrier.", "At a charge of −1, it has 6 F at 2.34 to 2.42 Å, where Al had 6 F at 1.80 Å, and lies 0.5 Å off the site, and 3 F atoms have moved 0.9 Å away from the defect's site. At a charge of 0, with one unpaired electron and 77% of the atoms' spin on one F, it has 6 F at 2.35 to 2.64 Å, where Al had 6 F at 1.80 Å, and lies 0.8 Å off the site, and one F atom has moved 2.3 Å off its site. At a charge of +1, it has 6 F at 2.35 to 2.46 Å, where Al had 6 F at 1.80 Å, and lies 0.5 Å off the site, and 2 F atoms have moved 1.0 to 1.1 Å away from the defect's site. At a charge of +3, it has 9 F at 2.43 to 2.96 Å, where Al had 6 F at 1.80 Å (of which 1 F is now 2.99 Å away), and lies 1.4 Å off the site, and one F atom has moved 2.5 Å off its site, and two F have formed a bond of 1.39 Å.", "The defect's own relaxation in HSE06 gained 1.21 eV at +3, 0.99 eV at +2, 1.17 eV at +1, 0.03 eV at 0 and 0.01 eV at −1. Methods can differ by half an eV or more on such a carrier, even on one structure.", "At a charge of 0 the defect can capture an electron from the conduction-band bottom, which frees 8.21 eV. Its luminescence isn't settled, since its levels aren't, so these numbers are only for information. Of that relaxation, 0.56 eV is the correction for the cell's size, mostly for the ions' polarisation beyond it. The motion and its forces are only those within the cell. An atom moves by 1.5 Å or more, even to the nearest copy of the final structure. By the forces that set off that motion, the phonons' mean energy is 41 meV, and so the Huang–Rhys factor is 95. That makes the band 0.94 eV wide at half its height in the cold, and 1.16 eV at 300 K. The two states' parabolas cross 1.2 eV up, which is the classical barrier to capture without light. Any error in HSE06's gap passes into these energies.", "At a charge of +3 and +1 at least one starting structure didn't settle, or moved atoms too far out for this cell, and is left out. That near the valence-band top, and at so high a charge, (+3/+1) may not lie in the gap at all, given the error of the correction for the cell's size.", "This Ba has no valence electron left to give once the defect's charge is −1, so at +1 and +3 the further holes are on the host's atoms."], "on DD-RSH-CAM": ["The defect's levels aren't settled, since at a charge of +1 a run didn't finish or didn't settle. The study goes on without counting those runs of the defect, so none of the numbers below is settled.", "Our DFT code then relaxed the perfect cell and eight of the defect's structures in DD-RSH-CAM, on the same lattice. The perfect cell's atoms moved by up to 0.14 Å, which gained 0.98 eV, and the defect's structures were given the same moves beforehand. The valence-band top and the gap of 15.53 eV are DD-RSH-CAM's by our DFT code for the crystal's own cell, whose atoms were relaxed likewise, but on a k-mesh and with its symmetry kept. That widened the gap by 0.12 eV. DD-RSH-CAM's share of exact exchange falls from 100% at short range to 51% at long range, which is the inverse of the crystal's electronic permittivity, and is half way between at 0.3 Å.", "At each structure's end our DFT code searched for a lower electronic state, with the net spin free. The atoms were held in that search, so it can miss a state that is lower only once they have moved. At a charge of +3 the state that counts is that search's, with opposed moments and no net spin, and lies 3.99 eV below the state with no net spin from which the search began, which is part of its gain on relaxing.", "At a charge of +2 the defect was also relaxed from the structure and spin that it has in HSE06, which gave no clearly lower state that it holds tightly. At a charge of +1 the defect was also relaxed from the structure and spin that it has in HSE06, which gave the state that counts, whose gain on relaxing is from there.", "That puts (0/−1) 6.32 eV below HSE06's conduction-band bottom. That study's energy at a charge of 0 isn't plain r²SCAN's, whose self-interaction tends to spread a carrier. The trapped hole's energy is taken from its orbital, as calculated in the same structure without that carrier.", "At a charge of −1, it has 6 F at 2.34 to 2.41 Å, where Al had 6 F at 1.77 Å, and lies 0.4 Å off the site, and 3 F atoms have moved 0.9 to 1.0 Å away from the defect's site. At a charge of 0, with one unpaired electron and 91% of the atoms' spin on one F, it has 6 F at 2.32 to 2.64 Å, where Al had 6 F at 1.77 Å, and lies 0.7 Å off the site, and one F atom has moved 2.4 Å off its site. At a charge of +1, it has 6 F at 2.35 to 2.48 Å, where Al had 6 F at 1.77 Å, and lies 0.5 Å off the site, and 2 F atoms have moved 1.1 Å away from the defect's site.", "The defect's own relaxation in DD-RSH-CAM gained 7.34 eV at +3, 2.74 eV at +2, 0.42 eV at +1, 0.29 eV at 0 and 0.34 eV at −1. Methods can differ by half an eV or more on such a carrier, even on one structure.", "At a charge of 0 the defect can capture an electron from the conduction-band bottom, which frees 9.46 eV. Its luminescence isn't settled, since its levels aren't, so these numbers are only for information. The atoms then rearrange, by 11.2 amu^½ Å in mass-weighted distance, and give 3.48 eV to phonons, so the emission peaks at 5.98 eV. Of that relaxation, 0.53 eV is the correction for the cell's size, mostly for the ions' polarisation beyond it. The motion and its forces are only those within the cell. An atom moves by 1.5 Å or more, even to the nearest copy of the final structure. By the forces that set off that motion, the phonons' mean energy is 39 meV, and so the Huang–Rhys factor is 90. That makes the band 0.87 eV wide at half its height in the cold, and 1.09 eV at 300 K. The two states' parabolas cross 2.6 eV up, which is the classical barrier to capture without light. Any error in DD-RSH-CAM's gap passes into these energies.", "At a charge of +3 and +1 at least one starting structure didn't settle, or moved atoms too far out for this cell, and is left out.", "This Ba has no valence electron left to give once the defect's charge is −1, so at +1 and +3 the further holes are on the host's atoms."]}, "run_times": ["HSE06 single point, with a search for lower states, in our DFT code, 2 runs (64 atoms): 109 to 110 s each on 8 vCPUs (AMD EPYC, Intel Xeon).", "HSE06 relaxation, with a search for lower states, in our DFT code, 11 runs (64 atoms): 71 to 1,757 s each on 8 vCPUs (AMD EPYC, Intel Xeon).", "HSE06 band edges of the host in our DFT code (8 atoms): 6 s on 16 vCPUs (AMD EPYC).", "HSE06 relaxation of the host's own cell in our DFT code (8 atoms): 19 s on 8 vCPUs (AMD EPYC).", "HSE06 band edges of the host in our DFT code (8 atoms): 10 s on 8 vCPUs (AMD EPYC).", "DD-RSH-CAM single point, with a search for lower states, in our DFT code, 2 runs (64 atoms): 153 to 190 s each on 8 vCPUs (AMD EPYC, Intel Xeon).", "DD-RSH-CAM relaxation, with a search for lower states, in our DFT code, 10 runs (64 atoms): 182 to 5,237 s each on 8 vCPUs (AMD EPYC, Intel Xeon).", "DD-RSH-CAM band edges of the host in our DFT code (8 atoms): 11 s on 16 vCPUs (AMD EPYC).", "DD-RSH-CAM relaxation of the host's own cell in our DFT code (8 atoms): 32 s on 8 vCPUs (AMD EPYC).", "DD-RSH-CAM band edges of the host in our DFT code (8 atoms): 18 s on 8 vCPUs (AMD EPYC)."]}